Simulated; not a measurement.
{"material": "amorphous SiO₂/largely crystalline HfO₂ with an oxide layer of 50% Nb and 50% Sc, at 10.9×10¹⁴ cations/cm²", "family": "thinner and thicker dipole layers between amorphous silica and largely crystalline hafnia", "design": {"dopant": "Nb", "codopant": "Sc", "share": 50, "cations": 12}, "added_cations_1e14_per_cm2": {"Nb": 5.44, "Sc": 5.44}, "method": "Learned potentials made this structure. NEP89 quenched the two films, and PET-MAD relaxed them, and then, with every mass set to 25 u, melted the middle of the stack at 5000 K, held it at 3200 K for 4.5 ps, cooled it to 1400 K in 9 ps and then to 100 K, and relaxed it. r²SCAN at 500 eV (PAW, Γ point, dipole correction) then relaxed it for up to 12 steps, towards 0.12 eV/Å. Atoms tagged 0 stayed where the potentials put them, and those tagged 2 moved as one body. The undoped stacks' and crystalline oxides' values were calculated beforehand in the DFT code, with the same PAW files. A threshold shift is the vacuum step of a blank, which is the same stack with a layer of HfO₂, less this stack's. The blank's layer has as many cations as this one. What HSE06 adds to the blank is taken from a blank with eight. No cell was tested for whether bonds still join the silica to the hafnia.", "check_against_measurements": "At this dose the method failed its check. With La, Al and Y, mean shifts from the blank were 0.37 V off, where predicting no shift gives 0.29, though the three came out in the measured order. From the stack with no layer, which wasn't the check's zero, they were 0.20 V off. The measured values were interpolated or scaled from other doses, and the other elements and quantities are unchecked at this one. No measured shift was compared for Nb. Measured with Sc alone, in other stacks: −0.05 V for a whole film of its oxide, with fixed charge taken out (Adachi et al., ECS Transactions 11(4), 157, 2007).", "limits": "There is no silicon channel, gate metal or fixed charge, and the layer was put at the interface by hand. The potentials have no explicit long-range electrostatics. PET-MAD's energies favour large dipoles more than r²SCAN's do, so it probably exaggerates differences between layers. The slab's free faces can set its gap. The melt's height is fixed by an assumed volume for each oxide, which the added thickness mostly repeats.", "note": "This is one small glass. Its step scatters from glass to glass by 0.6 to 1.2 V, depending on the layer, so only the mean of many is a prediction. A state's shares are as the DFT code divides it among the atoms, and another division would give other shares.", "zero_of_the_shifts": "The blank only adds HfO₂ to HfO₂, which should shift nothing, yet its vacuum step lies 0.41 ± 0.05 V from that of the stack with no layer, for an unknown cause. So the zero of these shifts is unsure by about that much, and those from the blank were mostly more negative than the measured ones. This layer's mean shift is negative from the blank and positive from the stack with no layer, so the calculation doesn't show which way it moves a threshold.", "threshold_shift_of_all_cells_V": {"mean": -0.199, "standard_error": 0.065, "cells": 128, "mean_from_the_stack_with_no_layer": 0.211}, "r2SCAN": {"vacuum_step_hafnia_less_silica_eV": -1.957, "slab_gap_eV": 3.507, "highest_filled_state_shares": {"Si": 0.03, "O": 0.96, "Hf": 0.0, "Sc": 0.01, "Nb": 0.0}, "lowest_empty_state_shares": {"Si": 0.0, "O": 0.3, "Hf": 0.05, "Sc": 0.01, "Nb": 0.65}, "threshold_shift_V": 0.453, "largest_force_left_eV_per_angstrom": 0.085, "dopants": {"Nb": {"effective_coordination_number": 4.48, "oxygen_bond_angstrom": 1.922, "share_of_its_oxygens_on_Si": 0.3, "share_of_its_oxygens_on_Hf": 0.43}, "Sc": {"effective_coordination_number": 4.92, "oxygen_bond_angstrom": 2.065, "share_of_its_oxygens_on_Si": 0.36, "share_of_its_oxygens_on_Hf": 0.36}}, "Si_O_Si_bridges": 40, "oxygens_on_one_Si": 16, "O_O_bonds": 0}, "structure_from_the_learned_potentials": {"cell_angstrom": [10.5, 10.5, 31.0], "elements": "Si O Si O O O O O O Si O O Si O O O Si O O O Si O O O Si O O O O O Si O Si Si Si Si Si Si O O O O O Si Si O O O Si O O Si O Si Si O O Si O Si O O O O Si O O O O O Si O O Hf O O O O O O O O Hf Hf O Hf O O Hf O O O O O O O O O Hf Hf Hf Hf Hf Hf Hf O Hf O O O O O Hf Hf Hf Hf O O O Hf O O O Hf O O O Hf O O O O O Hf Hf O O O O Hf O Hf O O O O Sc O Sc Sc O O O O Nb Nb O Sc O Nb O O Nb O O Sc Sc O O Nb O O O O O O Nb O O O", "tags": "001010011000010001111111000001010000111000110110110101100110010001101110211221221112112121212112221212111221111211212211222211222212122112121221111111111111111111111111111111111111", "positions_angstrom": [[4.132, 8.754, 6.111], [2.688, 8.373, 5.409], [4.898, 6.487, 17.13], [7.721, 10.191, 6.472], [1.74, 0.016, 13.622], [3.812, 10.216, 6.719], [1.936, 1.716, 6.23], [3.847, 3.232, 10.082], [0.487, 7.62, 16.611], [5.612, 3.394, 6.823], [0.353, 2.418, 8.319], [10.269, 0.332, 6.826], [8.254, 7.881, 8.647], [9.293, 2.926, 10.485], [8.756, 3.938, 8.082], [3.432, 5.638, 8.529], [9.342, 2.672, 8.913], [2.386, 1.251, 11.028], [1.304, 6.544, 10.126], [3.58, 3.356, 13.026], [2.691, 9.276, 13.027], [5.485, 5.737, 9.932], [5.776, 6.117, 21.399], [0.55, 3.483, 12.366], [0.407, 1.832, 6.781], [3.043, 1.366, 8.499], [9.001, 9.326, 8.629], [4.945, 4.82, 6.4], [0.233, 7.231, 5.731], [8.107, 0.709, 14.286], [9.237, 6.753, 6.169], [3.617, 7.636, 10.034], [8.638, 3.799, 6.455], [2.546, 6.866, 9.154], [3.883, 5.871, 6.974], [1.753, 7.31, 6.257], [1.128, 7.229, 11.6], [5.22, 3.531, 12.915], [4.876, 0.671, 10.451], [9.83, 2.774, 5.954], [2.514, 5.866, 6.079], [5.71, 3.415, 8.427], [1.582, 6.16, 12.674], [7.536, 2.199, 14.0], [7.04, 8.724, 6.253], [6.001, 2.19, 13.45], [6.499, 8.798, 14.566], [8.46, 1.379, 8.435], [5.229, 4.091, 9.903], [8.535, 2.978, 12.998], [4.424, 7.41, 6.999], [8.712, 6.824, 11.546], [5.634, 8.903, 5.449], [4.994, 7.118, 10.716], [9.498, 3.688, 11.904], [9.16, 6.843, 7.792], [8.917, 5.226, 5.742], [3.561, 1.612, 10.012], [8.094, 7.201, 10.097], [3.354, 1.25, 6.93], [6.888, 8.104, 7.775], [10.069, 7.666, 11.745], [7.098, 3.296, 6.158], [4.581, 2.198, 6.419], [8.854, 0.055, 7.585], [7.458, 3.014, 15.422], [6.836, 10.176, 12.167], [1.863, 7.658, 7.876], [5.851, 3.76, 11.41], [4.867, 6.768, 12.285], [5.386, 9.944, 11.42], [8.114, 7.74, 5.506], [9.1, 1.536, 25.536], [3.876, 10.239, 21.446], [5.842, 3.504, 21.112], [6.291, 1.534, 25.587], [9.101, 5.039, 25.534], [7.598, 10.334, 19.782], [1.361, 3.285, 23.775], [3.856, 8.535, 25.538], [2.483, 10.196, 19.86], [5.055, 8.61, 20.889], [9.256, 0.084, 18.016], [10.395, 10.283, 25.163], [5.482, 2.774, 18.576], [9.176, 3.177, 21.479], [3.851, 1.541, 25.532], [7.857, 3.674, 19.933], [7.728, 1.536, 24.064], [2.724, 1.525, 21.932], [3.892, 6.784, 23.578], [4.313, 4.989, 19.812], [9.107, 8.537, 25.537], [2.881, 5.054, 21.943], [2.631, 8.422, 21.941], [3.848, 5.039, 25.538], [6.29, 5.034, 25.588], [3.886, 3.292, 23.578], [3.874, 3.334, 21.396], [5.145, 6.786, 25.163], [1.257, 1.633, 20.09], [2.48, 5.037, 24.062], [6.648, 8.489, 19.596], [3.873, 6.726, 21.227], [9.07, 6.905, 21.437], [6.611, 3.286, 23.774], [10.398, 6.786, 25.159], [5.101, 9.462, 18.348], [2.768, 2.223, 17.032], [7.888, 1.582, 21.8], [10.316, 8.662, 21.979], [9.137, 3.284, 23.58], [6.667, 1.876, 19.803], [0.97, 9.159, 15.369], [7.728, 5.036, 24.063], [1.096, 8.467, 20.485], [9.14, 10.284, 23.579], [1.042, 5.036, 25.585], [2.775, 2.852, 19.793], [9.041, 10.249, 21.438], [1.041, 1.535, 25.591], [6.297, 8.537, 25.589], [6.614, 10.285, 23.771], [5.141, 3.286, 25.161], [10.401, 1.36, 21.558], [5.158, 1.023, 20.843], [6.616, 6.787, 23.777], [5.148, 10.284, 25.162], [1.364, 10.286, 23.775], [3.891, 10.282, 23.58], [2.288, 9.753, 16.923], [9.141, 6.787, 23.577], [10.448, 3.366, 19.954], [2.484, 8.537, 24.063], [2.477, 1.536, 24.064], [10.185, 9.805, 19.704], [8.468, 5.041, 21.983], [1.367, 6.788, 23.769], [0.488, 1.283, 18.322], [10.391, 3.284, 25.164], [8.27, 1.777, 18.227], [7.733, 8.536, 24.064], [1.048, 8.534, 25.586], [7.788, 8.562, 21.746], [1.92, 8.627, 11.764], [2.182, 5.103, 18.15], [1.915, 4.558, 13.592], [10.426, 0.314, 16.163], [1.901, 1.845, 12.767], [9.133, 3.762, 18.292], [9.443, 8.703, 14.703], [9.014, 5.242, 11.737], [4.754, 4.88, 16.848], [3.582, 7.41, 17.018], [1.084, 2.01, 16.417], [7.858, 9.404, 13.659], [7.25, 4.705, 17.719], [8.892, 7.366, 16.456], [5.638, 6.802, 18.573], [0.936, 5.655, 17.012], [4.195, 9.715, 12.557], [8.056, 5.832, 15.242], [6.762, 4.717, 15.939], [1.386, 2.553, 14.655], [7.715, 6.706, 19.88], [6.079, 6.796, 13.788], [3.726, 3.63, 18.14], [2.798, 7.598, 19.537], [5.737, 4.714, 13.98], [3.365, 8.932, 18.181], [0.171, 3.575, 16.915], [5.76, 8.565, 10.609], [5.908, 6.737, 15.896], [7.716, 7.438, 12.694], [9.598, 5.73, 17.594], [2.508, 8.344, 14.347], [6.29, 5.098, 19.928], [8.238, 8.809, 17.672], [1.541, 5.313, 15.341], [0.142, 6.774, 20.253]]}, "structure_after_r2SCAN": {"cell_angstrom": [10.5, 10.5, 31.0], "elements": "Si O Si O O O O O O Si O O Si O O O Si O O O Si O O O Si O O O O O Si O Si Si Si Si Si Si O O O O O Si Si O O O Si O O Si O Si Si O O Si O Si O O O O Si O O O O O Si O O Hf O O O O O O O O Hf Hf O Hf O O Hf O O O O O O O O O Hf Hf Hf Hf Hf Hf Hf O Hf O O O O O Hf Hf Hf Hf O O O Hf O O O Hf O O O Hf O O O O O Hf Hf O O O O Hf O Hf O O O O Sc O Sc Sc O O O O Nb Nb O Sc O Nb O O Nb O O Sc Sc O O Nb O O O O O O Nb O O O", "tags": "001010011000010001111111000001010000111000110110110101100110010001101110211221221112112121212112221212111221111211212211222211222212122112121221111111111111111111111111111111111111", "positions_angstrom": [[4.132, 8.754, 6.111], [2.688, 8.373, 5.409], [4.995, 6.656, 17.026], [7.721, 10.191, 6.472], [1.804, 0.094, 13.556], [3.812, 10.216, 6.719], [1.936, 1.716, 6.23], [3.869, 3.256, 10.082], [0.588, 7.705, 16.516], [5.612, 3.394, 6.823], [0.353, 2.418, 8.319], [10.269, 0.332, 6.826], [8.254, 7.881, 8.647], [9.295, 2.929, 10.487], [8.756, 3.938, 8.082], [3.432, 5.638, 8.529], [9.342, 2.672, 8.913], [2.474, 1.243, 11.032], [1.335, 6.542, 10.157], [3.656, 3.447, 12.982], [2.752, 9.352, 12.954], [5.498, 5.769, 9.885], [5.866, 6.361, 21.241], [0.618, 3.558, 12.284], [0.407, 1.832, 6.781], [3.043, 1.366, 8.499], [9.001, 9.326, 8.629], [4.945, 4.82, 6.4], [0.233, 7.231, 5.731], [8.158, 0.783, 14.237], [9.237, 6.753, 6.169], [3.633, 7.669, 9.987], [8.638, 3.799, 6.455], [2.546, 6.866, 9.154], [3.883, 5.871, 6.974], [1.753, 7.31, 6.257], [1.132, 7.302, 11.59], [5.291, 3.615, 12.887], [4.952, 0.719, 10.379], [9.83, 2.774, 5.954], [2.514, 5.866, 6.079], [5.71, 3.415, 8.427], [1.518, 6.272, 12.726], [7.604, 2.284, 13.986], [7.04, 8.724, 6.253], [6.074, 2.279, 13.426], [6.558, 8.908, 14.483], [8.46, 1.379, 8.435], [5.246, 4.121, 9.881], [8.621, 3.064, 13.006], [4.424, 7.41, 6.999], [8.745, 6.867, 11.519], [5.634, 8.903, 5.449], [5.014, 7.158, 10.656], [9.554, 3.742, 11.869], [9.16, 6.843, 7.792], [8.917, 5.226, 5.742], [3.612, 1.634, 9.986], [8.077, 7.199, 10.088], [3.354, 1.25, 6.93], [6.888, 8.104, 7.775], [10.075, 7.762, 11.672], [7.098, 3.296, 6.158], [4.581, 2.198, 6.419], [8.854, 0.055, 7.585], [7.528, 3.102, 15.406], [6.899, 10.222, 12.081], [1.863, 7.658, 7.876], [5.904, 3.82, 11.376], [4.874, 6.819, 12.228], [5.447, 9.988, 11.343], [8.114, 7.74, 5.506], [9.163, 1.71, 25.389], [3.94, 10.426, 21.306], [5.974, 3.707, 20.986], [6.354, 1.707, 25.439], [9.164, 5.212, 25.387], [7.644, 10.504, 19.677], [1.424, 3.458, 23.628], [3.919, 8.708, 25.39], [2.553, 10.382, 19.727], [5.112, 8.827, 20.736], [9.337, 0.228, 17.868], [10.458, 10.456, 25.016], [5.55, 2.87, 18.432], [9.25, 3.342, 21.34], [3.914, 1.714, 25.385], [7.964, 3.811, 19.791], [7.792, 1.709, 23.916], [2.756, 1.704, 21.796], [3.955, 6.958, 23.43], [4.45, 5.137, 19.677], [9.17, 8.71, 25.39], [2.985, 5.216, 21.793], [2.701, 8.6, 21.798], [3.911, 5.212, 25.391], [6.353, 5.208, 25.44], [3.949, 3.465, 23.43], [3.996, 3.485, 21.248], [5.208, 6.959, 25.016], [1.349, 1.827, 19.978], [2.543, 5.21, 23.914], [6.727, 8.66, 19.465], [3.951, 6.89, 21.066], [9.154, 7.073, 21.296], [6.674, 3.459, 23.626], [10.461, 6.959, 25.012], [5.208, 9.661, 18.202], [2.9, 2.334, 16.914], [7.957, 1.752, 21.673], [10.395, 8.84, 21.844], [9.2, 3.458, 23.432], [6.746, 2.037, 19.669], [1.041, 9.25, 15.28], [7.791, 5.209, 23.916], [1.168, 8.642, 20.348], [9.203, 10.457, 23.432], [1.105, 5.209, 25.437], [2.878, 3.026, 19.662], [9.11, 10.42, 21.293], [1.104, 1.708, 25.443], [6.36, 8.71, 25.442], [6.678, 10.458, 23.624], [5.204, 3.459, 25.014], [10.46, 1.514, 21.412], [5.18, 1.291, 20.765], [6.679, 6.96, 23.629], [5.211, 10.457, 25.014], [1.427, 10.459, 23.628], [3.954, 10.456, 23.433], [2.354, 9.919, 16.806], [9.204, 6.96, 23.43], [10.549, 3.538, 19.839], [2.546, 8.71, 23.916], [2.54, 1.709, 23.917], [10.232, 9.935, 19.562], [8.491, 5.214, 21.819], [1.43, 6.961, 23.622], [0.573, 1.422, 18.216], [10.454, 3.458, 25.016], [8.368, 1.921, 18.112], [7.796, 8.709, 23.917], [1.111, 8.707, 25.439], [7.862, 8.723, 21.61], [1.95, 8.689, 11.718], [2.289, 5.286, 18.116], [1.985, 4.638, 13.539], [10.508, 0.428, 16.06], [1.942, 1.924, 12.712], [9.226, 3.903, 18.158], [9.509, 8.781, 14.635], [9.077, 5.294, 11.703], [4.831, 5.053, 16.746], [3.706, 7.607, 16.885], [1.209, 2.101, 16.339], [7.921, 9.492, 13.578], [7.297, 4.884, 17.676], [8.98, 7.464, 16.377], [5.714, 6.984, 18.472], [1.06, 5.746, 16.929], [4.258, 9.77, 12.483], [8.176, 5.89, 15.193], [6.846, 4.827, 15.874], [1.46, 2.678, 14.581], [7.83, 6.877, 19.73], [6.1, 6.899, 13.716], [3.82, 3.779, 18.009], [2.886, 7.786, 19.392], [5.814, 4.808, 13.94], [3.471, 9.124, 18.049], [0.318, 3.696, 16.832], [5.788, 8.6, 10.543], [6.045, 6.87, 15.816], [7.756, 7.474, 12.671], [9.7, 5.832, 17.501], [2.587, 8.432, 14.281], [6.432, 5.282, 19.815], [8.325, 8.943, 17.572], [1.817, 5.384, 15.324], [0.242, 6.931, 20.146]]}, "run_times": ["melt and quench of 2 cells with the learned potential PET-MAD, 64 runs (180 atoms): 2,268 to 5,567 s each on 4 vCPUs (AMD EPYC, Intel Xeon).", "r²SCAN relaxation, 128 runs (180 atoms): 93 to 1,139 s each on 16 vCPUs (AMD EPYC, Intel Xeon).", "HSE06 single point, 4 runs (180 atoms): 490 to 1,133 s each on 16 vCPUs (AMD EPYC, Intel Xeon)."]}